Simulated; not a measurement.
{"formula": "Y2GaSiI2", "space_group": "P3m1", "property": "relaxed structure and formation energy", "method": {"name": "r²SCAN+rVV10", "program": "dft", "known_error": "On layered crystals in our tests, it missed measured formation enthalpies by 0.08 eV per atom and volumes by 1.9% on average. Its competing phases and elements may have used any of our builds. Put on one zero, their energies agreed within 0.13 meV per atom in nine of ten, but about one magnetic run in fifty ended in another state."}, "notes": ["The values with spin–orbit coupling rest on a further run, with no atom moved. All the others leave it out.", "The hull is built from a list of measured and predicted phases of these elements, in the same method. Most of those were relaxed by a learned potential and then loosely by DFT, which in a few left the potential's cell as it was.", "In our tests the cohesive energies of 22 transition metals missed by 0.4 eV per atom on average, and a compound carries its elements' errors in proportion.", "The states at the Fermi level are averaged over about 0.1 eV.", "A label such as Y1 counts that element's sites, in the structure's order.", "Our list of phases has no other structure of this formula, so none was compared."], "values": {"formation_energy_eV_per_atom": -1.192, "energy_above_hull_meV_per_atom": 7, "cohesive_energy_eV_per_atom": 4.43, "band_gap_eV": 0.0, "states_at_fermi_level_per_eV_per_atom": 0.19, "unenhanced_sommerfeld_coefficient_mJ_per_K2_per_mol_of_atoms": 0.45, "density_g_per_cm3": 5.27, "volume_Å3_per_atom": 27.82, "magnetic_order": "none", "formation_energy_with_spin_orbit_eV_per_atom": -1.183, "band_gap_with_spin_orbit_eV": 0.0, "states_at_fermi_level_with_spin_orbit_per_eV_per_atom": 0.19, "dimensions_of_bonding": 2, "is_polar": true, "nearest_neighbours_Å": {"Ga–Si": 2.4, "Y–Ga": 2.95, "Y–Si": 2.96, "Y–I": 3.11}, "neighbours": {"Y1": "3 Ga at 2.95 Å, 3 I at 3.12 Å and 3 Si at 3.21 Å", "Y2": "3 Si at 2.96 Å, 3 I at 3.11 Å and 3 Ga at 3.23 Å", "Ga": "3 Si at 2.40 Å and 6 Y (3 at 2.95 and 3 at 3.23 Å)", "Si": "3 Ga at 2.40 Å and 6 Y (3 at 2.96 and 3 at 3.21 Å)", "I1": "3 Y at 3.11 Å [IY₃ trigonal pyramid]", "I2": "3 Y at 3.12 Å [IY₃ trigonal pyramid]"}, "shortest_distances_of_other_pairs_Å": {"Y–Y": 3.95}, "lowest_mixture_of_other_formulas": [{"formula": "YGaI", "space_group": "P-3m1", "share_of_atoms": 0.5, "formation_energy_eV_per_atom": -1.228, "structure_is_from": "the Materials Project"}, {"formula": "YSiI", "space_group": "P-3m1", "share_of_atoms": 0.5, "formation_energy_eV_per_atom": -1.17, "structure_is_by_analogy": true}], "energy_above_that_mixture_meV_per_atom": 7}, "structure": {"cell": {"a": 4.1, "c": 11.466}, "sites": [["Y", "1a", 0, 0, 0], ["Y", "1a", 0, 0, 0.3447], ["Ga", "1b", "1/3", "2/3", 0.1536], ["Si", "1c", "2/3", "1/3", 0.1892], ["I", "1b", "1/3", "2/3", 0.5212], ["I", "1c", "2/3", "1/3", 0.823]], "relaxed_in": "r²SCAN+rVV10", "before_relaxation": {"source": "a calculated one from the Open Quantum Materials Database", "space_group": "P3m1", "cell": {"a": 4.132, "c": 12.302}, "sites": [["Y", "1a", 0, 0, 0], ["Y", "1a", 0, 0, 0.3223], ["Ga", "1b", "1/3", "2/3", 0.1439], ["Si", "1c", "2/3", "1/3", 0.1774], ["I", "1b", "1/3", "2/3", 0.487], ["I", "1c", "2/3", "1/3", 0.835]]}}, "notes_on_the_results": {"notes": ["DFT reaches this structure both by itself and after a learned potential has taken the relaxation's first steps. No distortion of lower symmetry was looked for, except any that an order of spins or orbitals brings, so the crystal may be unstable against one.", "Through its 3 I, each Y shares corners with 6 Y (Y–I–Y 82°). That count leaves out Ga and Si.", "The strongest bonds, judged by their lengths, form layers, and the shortest contact between those is I–I at 4.19 Å.", "The formation energy is relative to hcp Y (ferromagnetic in r²SCAN+rVV10, unlike the real metal; the moments lower that metal by about 40 meV per Y atom), α-Ga, diamond Si and solid I₂.", "No lower state came from starting with parallel spins. The first, coarse run had moments, which died in the relaxation."]}, "run_times": {"relaxation_and_ground_state": ["The learned potential PET-MAD, first guess at the structure, which DFT may not use (6 atoms): 14 s on 4 vCPUs (AMD EPYC).", "r²SCAN+rVV10 single point, 5 runs (6 atoms): from 14 s (225 k-points, light settings) to 30 s (225 k-points, spin-polarised, light settings) on 4 vCPUs (Intel Xeon), summing to 1.8 min.", "r²SCAN+rVV10 relaxation, 3 runs (6 atoms): from 14 s to 26 s (both of those: 243 k-points, spin-polarised, 6 steps) on 16 vCPUs (Intel Xeon), summing to 56 s.", "r²SCAN+rVV10 relaxation, 2 runs (6 atoms, 144 k-points): 17 s (2 steps) and 31 s (6 steps) on 4 vCPUs (Intel Xeon).", "r²SCAN+rVV10 single point with band energies (6 atoms, 400 k-points, bands at 172 k-points): 12 s on 16 vCPUs (Intel Xeon).", "r²SCAN+rVV10 single point with density of states (6 atoms, 144 k-points, 1,152-point k-mesh for the density of states): 36 s on 4 vCPUs (Intel Xeon).", "r²SCAN+rVV10+SOC single point with density of states (6 atoms, 144 k-points, 1,152-point k-mesh for the density of states): 22 s on 16 vCPUs (Intel Xeon).", "Together these used 38 vCPU-minutes."]}}